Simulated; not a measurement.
{"material": "amorphous ScTaO₄ on SiGe", "family": "amorphous insulators on silicon, germanium and other cubic channels", "design": {"channel": "SiGe", "host": "Ta", "guest": "Sc", "share": 0.5, "nitrogen": 0}, "what": "one periodic stack of amorphous ScTaO₄ and SiGe(001), with two interfaces", "formula": "Sc20Ta20Ge44O96Si44", "method": "A stack is periodic, with two abrupt interfaces on SiGe(001), and has no native oxide, interlayer, hydrogen or fixed charge. The insulator has just enough extra anions to take the electrons of the faces' cut bonds. The channel is an unstrained, ordered cell of eight atoms, and not a random alloy. The insulator was melted and quenched between the faces by the learned potential PET-MAD, with every mass set to 25 u, under restraints that keep the channel whole, its back bonds free of anions, the anions apart and the film unpolarised. Then r²SCAN relaxed it for up to about eight steps at one k-point, with the channel's inner planes held, and lined up the two sides by the potentials at their atoms. The insulator's edges are medians over 6 cells of the glass alone, which PET-MAD quenched and r²SCAN relaxed. They are from PBE0 with 1/ε∞ of exact exchange, in one snapshot of PET-MAD's zero-point and 300 K vibrations. The channel's edges are HSE06's at r²SCAN's lattice, with the valence edge raised as spin–orbit coupling raises r²SCAN's. The code is our DFT code, but for the channel's lattice and spin–orbit shift and the glass's ε∞, which are VASP's.", "check_against_measurements": {"summary": "This method failed its check, against internal photoemission from one group on 12 channels and photoemission from seven groups on silicon. Between channels, a change in the insulator's conduction edge over the channel's valence edge was 0.68 eV off (root mean square), where 0.5 was allowed and predicting no change gives 0.70. A change of insulator was 0.69 eV off for electrons, against 0.64, and 0.87 for holes, against 0.92. Without silica, both were about twice as far off as predicting no change. Against internal photoemission, the conduction edges of insulators other than silica lay 0.5 eV too low on silicon, on average, and 0.5 eV too high on germanium. Barriers for holes were 0.7 eV too high on average, and Al₂O₃'s and HfO₂'s on silicon 0.9 to 2.3 eV too high. Nine of the alloy channels weren't compared, SiGe among them. The channel's gap, which the barrier for electrons subtracts, is unchecked, as are the density, the permittivity and the bonds.", "properties": {}}, "caveats": ["The potential feels no long-range field, and it sets where the ions near the interface end up, and so the interface's dipole. Melting eight pairs again in r²SCAN moved their mean barriers by up to 0.7 eV, and the standard errors leave that out.", "A stack has a gap if r²SCAN gives it over 0.3 eV at its one k-point. The others are averaged in, and the mean is unsound if they are the majority.", "By our own rule, a cell is partly crystallised if its cations' strongest Bragg peak is over half a perfect crystal's. Glassy ones have 0.15 to 0.4 of it, and some lie between.", "The hybrid's gaps of these glasses can miss those of real films by about 2 eV either way. Silica's is 9.9 eV against a measured 8.9 (Afanas'ev and Stesmans, 2000)."], "this_stack": {"electron_barrier_ev": 2.041, "hole_barrier_ev": 2.822, "r2scan_gap_at_one_k_point_ev": 0.629}, "mean_of_all_stacks": {"electron_barrier_ev": 1.382, "hole_barrier_ev": 3.479, "percent_with_a_gap": 90.0}, "partly_crystallised": false, "strongest_bragg_peak_of_the_cations": 0.221, "mean_atom_of_the_channel_faces": {"bonds_to_insulator_anions": 1.938, "bonds_to_insulator_cations": 0.0, "bonds_along_the_face": 0.0, "share_with_under_four_bonds": 0.062}, "largest_force_left_ev_angstrom": 0.082, "quench_ps": 13.8, "structure_from_learned_potential": {"lattice_angstrom": [[11.106, 0.0, 0.0], [0.0, 11.106, 0.0], [0.0, 0.0, 33.032]], "sites_fractional": [["Si", 0.0199, 0.0133, 0.4189], ["Ge", 0.2269, 0.2304, 0.4182], ["Si", 0.0084, 0.5212, 0.4215], ["Ge", 0.2189, 0.7382, 0.4244], ["Si", 0.511, 0.0391, 0.4236], ["Ge", 0.729, 0.2441, 0.4233], ["Si", 0.5318, 0.5179, 0.4213], ["Ge", 0.7336, 0.7444, 0.4212], ["Si", 0.1124, 0.3785, 0.3801], ["Ge", 0.3798, 0.1316, 0.3761], ["Si", 0.1203, 0.8762, 0.3764], ["Ge", 0.3787, 0.626, 0.3843], ["Si", 0.6228, 0.3796, 0.3768], ["Ge", 0.8755, 0.1268, 0.3815], ["Si", 0.6092, 0.8853, 0.3817], ["Ge", 0.8737, 0.6279, 0.3781], ["Si", 0.9992, 0.2495, 0.3374], ["Ge", 0.2501, 0.0008, 0.3361], ["Si", 0.0013, 0.749, 0.336], ["Ge", 0.2479, 0.5013, 0.3393], ["Si", 0.5041, 0.2537, 0.3352], ["Ge", 0.7454, 0.0002, 0.3388], ["Si", 0.4984, 0.7513, 0.3388], ["Ge", 0.7492, 0.5008, 0.3356], ["Si", 0.1223, 0.125, 0.2942], ["Ge", 0.3778, 0.375, 0.2942], ["Si", 0.1223, 0.625, 0.2942], ["Ge", 0.3778, 0.875, 0.2942], ["Si", 0.6223, 0.125, 0.2942], ["Ge", 0.8778, 0.375, 0.2942], ["Si", 0.6223, 0.625, 0.2942], ["Ge", 0.8778, 0.875, 0.2942], ["Si", 0.0027, 0.0, 0.2522], ["Ge", 0.2472, 0.25, 0.2522], ["Si", 0.0027, 0.5, 0.2522], ["Ge", 0.2472, 0.75, 0.2522], ["Si", 0.5027, 0.0, 0.2522], ["Ge", 0.7472, 0.25, 0.2522], ["Si", 0.5027, 0.5, 0.2522], ["Ge", 0.7472, 0.75, 0.2522], ["Si", 0.1223, 0.375, 0.2101], ["Ge", 0.3778, 0.125, 0.2101], ["Si", 0.1223, 0.875, 0.2101], ["Ge", 0.3778, 0.625, 0.2101], ["Si", 0.6223, 0.375, 0.2101], ["Ge", 0.8778, 0.125, 0.2101], ["Si", 0.6223, 0.875, 0.2101], ["Ge", 0.8778, 0.625, 0.2101], ["Si", 0.0027, 0.25, 0.1681], ["Ge", 0.2472, 0.0, 0.1681], ["Si", 0.0027, 0.75, 0.1681], ["Ge", 0.2472, 0.5, 0.1681], ["Si", 0.5027, 0.25, 0.1681], ["Ge", 0.7472, 0.0, 0.1681], ["Si", 0.5027, 0.75, 0.1681], ["Ge", 0.7472, 0.5, 0.1681], ["Si", 0.1223, 0.125, 0.1261], ["Ge", 0.3778, 0.375, 0.1261], ["Si", 0.1223, 0.625, 0.1261], ["Ge", 0.3778, 0.875, 0.1261], ["Si", 0.6223, 0.125, 0.1261], ["Ge", 0.8778, 0.375, 0.1261], ["Si", 0.6223, 0.625, 0.1261], ["Ge", 0.8778, 0.875, 0.1261], ["Si", 0.0021, 0.0059, 0.085], ["Ge", 0.2498, 0.2463, 0.0804], ["Si", 0.0067, 0.5005, 0.0823], ["Ge", 0.2462, 0.7474, 0.0834], ["Si", 0.5017, 0.0049, 0.0831], ["Ge", 0.7467, 0.2483, 0.0821], ["Si", 0.5066, 0.498, 0.0846], ["Ge", 0.7442, 0.7477, 0.0835], ["Si", 0.1268, 0.3763, 0.0377], ["Ge", 0.3902, 0.129, 0.0359], ["Si", 0.1207, 0.883, 0.0444], ["Ge", 0.3841, 0.62, 0.0434], ["Si", 0.6206, 0.3766, 0.0403], ["Ge", 0.8843, 0.1273, 0.0404], ["Si", 0.6167, 0.8747, 0.0424], ["Ge", 0.8813, 0.6303, 0.0418], ["Si", 0.9789, 0.2761, 0.9977], ["Ge", 0.2661, 0.9794, 0.9984], ["Si", 0.9827, 0.7793, 0.0033], ["Ge", 0.2839, 0.4806, 0.9964], ["Si", 0.4971, 0.2759, 0.9922], ["Ge", 0.7703, 0.9753, 0.0028], ["Si", 0.4778, 0.7658, 0.0017], ["Ge", 0.766, 0.4889, 0.9995], ["O", 0.5576, 0.8794, 0.7279], ["O", 0.1278, 0.1061, 0.4311], ["O", 0.4135, 0.6978, 0.7186], ["O", 0.3525, 0.8358, 0.9877], ["O", 0.0408, 0.4977, 0.8058], ["O", 0.7753, 0.3064, 0.4703], ["Sc", 0.1442, 0.0779, 0.8193], ["O", 0.6699, 0.6967, 0.7833], ["O", 0.2248, 0.0017, 0.9481], ["O", 0.3912, 0.3689, 0.9779], ["O", 0.686, 0.6905, 0.8879], ["Ta", 0.0816, 0.6174, 0.8505], ["O", 0.6199, 0.1298, 0.4366], ["O", 0.2235, 0.9593, 0.8574], ["O", 0.8996, 0.5705, 0.5341], ["O", 0.1693, 0.5497, 0.57], ["O", 0.5019, 0.7435, 0.8497], ["O", 0.723, 0.1766, 0.8774], ["O", 0.2639, 0.536, 0.4925], ["Ta", 0.9576, 0.8745, 0.7918], ["O", 0.2225, 0.1626, 0.6912], ["Ta", 0.184, 0.4584, 0.6206], ["O", 0.6514, 0.9441, 0.883], ["O", 0.5425, 0.7074, 0.9623], ["O", 0.9508, 0.4681, 0.4624], ["O", 0.5957, 0.0908, 0.7044], ["O", 0.8734, 0.3727, 0.9901], ["O", 0.0265, 0.341, 0.732], ["O", 0.4677, 0.5191, 0.8975], ["O", 0.7015, 0.4742, 0.8528], ["Sc", 0.3043, 0.4348, 0.8902], ["O", 0.2969, 0.1688, 0.8405], ["Sc", 0.2682, 0.1834, 0.6338], ["O", 0.7643, 0.4938, 0.7609], ["Ta", 0.6259, 0.0998, 0.9144], ["Sc", 0.2898, 0.0871, 0.8977], ["O", 0.3707, 0.7649, 0.9076], ["Sc", 0.0619, 0.1669, 0.5661], ["O", 0.4772, 0.5761, 0.7833], ["O", 0.2614, 0.5528, 0.9487], ["Ta", 0.8602, 0.406, 0.5091], ["Sc", 0.2056, 0.3325, 0.7167], ["O", 0.1146, 0.9376, 0.7703], ["O", 0.2582, 0.5915, 0.647], ["Ta", 0.595, 0.034, 0.7578], ["O", 0.0627, 0.9915, 0.6909], ["Ta", 0.1953, 0.0244, 0.7252], ["O", 0.8222, 0.8392, 0.5436], ["Sc", 0.0901, 0.6004, 0.694], ["O", 0.5561, 0.3, 0.6017], ["Ta", 0.785, 0.9711, 0.5811], ["O", 0.4829, 0.8139, 0.6389], ["Sc", 0.4964, 0.9758, 0.6733], ["O", 0.1979, 0.5209, 0.7316], ["O", 0.2294, 0.2771, 0.9094], ["O", 0.072, 0.7555, 0.5385], ["Ta", 0.0983, 0.9061, 0.6403], ["O", 0.9209, 0.6206, 0.875], ["O", 0.1456, 0.7323, 0.8872], ["O", 0.215, 0.7878, 0.4771], ["O", 0.4533, 0.1069, 0.7748], ["O", 0.3273, 0.399, 0.8311], ["O", 0.5738, 0.2259, 0.9544], ["Sc", 0.392, 0.8694, 0.5861], ["O", 0.0249, 0.2339, 0.9531], ["Sc", 0.8316, 0.1622, 0.8276], ["O", 0.1314, 0.771, 0.6802], ["Ta", 0.7847, 0.6659, 0.7412], ["Sc", 0.3206, 0.746, 0.6702], ["O", 0.9774, 0.9412, 0.4587], ["O", 0.448, 0.4756, 0.5478], ["O", 0.8153, 0.6684, 0.6082], ["Ta", 0.5154, 0.6727, 0.9051], ["O", 0.3541, 0.7304, 0.5494], ["O", 0.3235, 0.9401, 0.7004], ["Ta", 0.3865, 0.2529, 0.8003], ["O", 0.8782, 0.8671, 0.9855], ["O", 0.0361, 0.2001, 0.8601], ["O", 0.2473, 0.6226, 0.8303], ["O", 0.6295, 0.6212, 0.4325], ["Sc", 0.0911, 0.9042, 0.5022], ["O", 0.4214, 0.077, 0.6266], ["Sc", 0.6187, 0.4701, 0.8001], ["O", 0.9003, 0.3897, 0.9004], ["Ta", 0.9112, 0.7096, 0.5658], ["O", 0.8676, 0.3127, 0.8001], ["O", 0.5901, 0.5751, 0.6131], ["O", 0.9416, 0.59, 0.7315], ["O", 0.9779, 0.8417, 0.6082], ["O", 0.5432, 0.3108, 0.807], ["O", 0.0443, 0.4818, 0.6483], ["Sc", 0.5067, 0.1421, 0.5741], ["O", 0.7147, 0.0264, 0.9564], ["Sc", 0.6583, 0.7223, 0.6377], ["O", 0.3426, 0.3499, 0.7551], ["O", 0.0384, 0.7412, 0.811], ["Sc", 0.3049, 0.5195, 0.7826], ["O", 0.4882, 0.4355, 0.4576], ["O", 0.8673, 0.8211, 0.7467], ["O", 0.1203, 0.4662, 0.8833], ["Sc", 0.3305, 0.0964, 0.5036], ["O", 0.354, 0.8134, 0.7897], ["O", 0.9591, 0.3018, 0.5345], ["Ta", 0.4885, 0.7517, 0.7655], ["O", 0.6631, 0.0601, 0.5603], ["O", 0.583, 0.9012, 0.801], ["O", 0.2735, 0.3567, 0.658], ["Sc", 0.304, 0.7974, 0.8488], ["Sc", 0.2199, 0.7322, 0.9417], ["O", 0.4635, 0.0793, 0.9017], ["O", 0.1048, 0.6259, 0.4307], ["O", 0.7045, 0.6752, 0.694], ["Ta", 0.6647, 0.826, 0.8451], ["Ta", 0.9378, 0.4292, 0.768], ["O", 0.7164, 0.4221, 0.5418], ["O", 0.9099, 0.0801, 0.5829], ["O", 0.4205, 0.007, 0.4593], ["O", 0.065, 0.7195, 0.9695], ["O", 0.4187, 0.2301, 0.5302], ["Ta", 0.7964, 0.5242, 0.8945], ["O", 0.7123, 0.903, 0.6265], ["O", 0.7306, 0.5253, 0.9482], ["O", 0.7311, 0.0927, 0.7835], ["O", 0.1733, 0.2933, 0.5919], ["O", 0.1504, 0.0583, 0.5246], ["Ta", 0.0568, 0.3077, 0.9011], ["Ta", 0.223, 0.6543, 0.5282], ["O", 0.4075, 0.0005, 0.5485], ["O", 0.8266, 0.8406, 0.829], ["O", 0.2792, 0.2563, 0.4675], ["O", 0.2456, 0.8473, 0.6189], ["Ta", 0.5825, 0.446, 0.5774], ["Sc", 0.3742, 0.3884, 0.4995], ["O", 0.2073, 0.1516, 0.7667], ["O", 0.9586, 0.0324, 0.8153], ["O", 0.1371, 0.0608, 0.6156]]}, "structure_after_r2scan": {"lattice_angstrom": [[11.106, 0.0, 0.0], [0.0, 11.106, 0.0], [0.0, 0.0, 33.032]], "sites_fractional": [["Si", 0.0213, 0.0081, 0.4181], ["Ge", 0.2259, 0.2259, 0.4179], ["Si", 0.0146, 0.5112, 0.4218], ["Ge", 0.2176, 0.7323, 0.4239], ["Si", 0.5082, 0.0368, 0.4228], ["Ge", 0.7277, 0.238, 0.4227], ["Si", 0.5282, 0.5091, 0.42], ["Ge", 0.7159, 0.7221, 0.4064], ["Si", 0.116, 0.3735, 0.3796], ["Ge", 0.3786, 0.1308, 0.3758], ["Si", 0.1224, 0.872, 0.3765], ["Ge", 0.3755, 0.6218, 0.3847], ["Si", 0.6234, 0.3735, 0.3766], ["Ge", 0.8758, 0.1245, 0.3822], ["Si", 0.6053, 0.8862, 0.3801], ["Ge", 0.8828, 0.618, 0.3769], ["Si", 0.9979, 0.2476, 0.3373], ["Ge", 0.2493, 0.9988, 0.3358], ["Si", 0.0021, 0.7496, 0.3353], ["Ge", 0.2471, 0.4989, 0.3385], ["Si", 0.5023, 0.2523, 0.3346], ["Ge", 0.7463, 1.0, 0.3381], ["Si", 0.4949, 0.7461, 0.3382], ["Ge", 0.7459, 0.4967, 0.3348], ["Si", 0.1223, 0.125, 0.2942], ["Ge", 0.3778, 0.375, 0.2942], ["Si", 0.1223, 0.625, 0.2942], ["Ge", 0.3778, 0.875, 0.2942], ["Si", 0.6223, 0.125, 0.2942], ["Ge", 0.8778, 0.375, 0.2942], ["Si", 0.6223, 0.625, 0.2942], ["Ge", 0.8778, 0.875, 0.2942], ["Si", 0.0027, 0.0, 0.2522], ["Ge", 0.2472, 0.25, 0.2522], ["Si", 0.0027, 0.5, 0.2522], ["Ge", 0.2472, 0.75, 0.2522], ["Si", 0.5027, 0.0, 0.2522], ["Ge", 0.7472, 0.25, 0.2522], ["Si", 0.5027, 0.5, 0.2522], ["Ge", 0.7472, 0.75, 0.2522], ["Si", 0.1223, 0.375, 0.2101], ["Ge", 0.3778, 0.125, 0.2101], ["Si", 0.1223, 0.875, 0.2101], ["Ge", 0.3778, 0.625, 0.2101], ["Si", 0.6223, 0.375, 0.2101], ["Ge", 0.8778, 0.125, 0.2101], ["Si", 0.6223, 0.875, 0.2101], ["Ge", 0.8778, 0.625, 0.2101], ["Si", 0.0027, 0.25, 0.1681], ["Ge", 0.2472, 0.0, 0.1681], ["Si", 0.0027, 0.75, 0.1681], ["Ge", 0.2472, 0.5, 0.1681], ["Si", 0.5027, 0.25, 0.1681], ["Ge", 0.7472, 0.0, 0.1681], ["Si", 0.5027, 0.75, 0.1681], ["Ge", 0.7472, 0.5, 0.1681], ["Si", 0.1223, 0.125, 0.1261], ["Ge", 0.3778, 0.375, 0.1261], ["Si", 0.1223, 0.625, 0.1261], ["Ge", 0.3778, 0.875, 0.1261], ["Si", 0.6223, 0.125, 0.1261], ["Ge", 0.8778, 0.375, 0.1261], ["Si", 0.6223, 0.625, 0.1261], ["Ge", 0.8778, 0.875, 0.1261], ["Si", 0.0027, 0.0045, 0.0852], ["Ge", 0.251, 0.2449, 0.0808], ["Si", 0.0058, 0.5002, 0.0826], ["Ge", 0.2462, 0.7472, 0.0843], ["Si", 0.5017, 0.0039, 0.0831], ["Ge", 0.7471, 0.2473, 0.0826], ["Si", 0.5068, 0.4961, 0.0854], ["Ge", 0.7467, 0.7454, 0.0844], ["Si", 0.1264, 0.3743, 0.0387], ["Ge", 0.3871, 0.1252, 0.0349], ["Si", 0.1197, 0.879, 0.0448], ["Ge", 0.3817, 0.617, 0.0451], ["Si", 0.619, 0.3736, 0.0406], ["Ge", 0.8819, 0.1239, 0.0406], ["Si", 0.6185, 0.8714, 0.0439], ["Ge", 0.8804, 0.6277, 0.0412], ["Si", 0.9789, 0.2727, 0.9996], ["Ge", 0.2652, 0.9693, 0.9984], ["Si", 0.9832, 0.7771, 0.0033], ["Ge", 0.281, 0.4804, 0.9978], ["Si", 0.4935, 0.2746, 0.9931], ["Ge", 0.7687, 0.9704, 0.0038], ["Si", 0.4804, 0.7596, 0.0049], ["Ge", 0.7653, 0.483, 0.0007], ["O", 0.5604, 0.8666, 0.7279], ["O", 0.1278, 0.1015, 0.4312], ["O", 0.4276, 0.6779, 0.7149], ["O", 0.358, 0.8306, 0.9899], ["O", 0.0485, 0.4779, 0.8075], ["O", 0.773, 0.2952, 0.4706], ["Sc", 0.1451, 0.0578, 0.8183], ["O", 0.6695, 0.664, 0.776], ["O", 0.2259, 0.9704, 0.9466], ["O", 0.3864, 0.3664, 0.9781], ["O", 0.691, 0.6833, 0.8922], ["Ta", 0.0875, 0.5987, 0.8527], ["O", 0.6199, 0.123, 0.4361], ["O", 0.233, 0.941, 0.856], ["O", 0.9145, 0.5526, 0.5313], ["O", 0.1918, 0.5314, 0.5703], ["O", 0.5094, 0.7218, 0.8519], ["O", 0.7256, 0.1696, 0.8789], ["O", 0.2722, 0.5298, 0.4907], ["Ta", 0.9558, 0.8518, 0.7935], ["O", 0.2173, 0.1333, 0.6895], ["Ta", 0.1925, 0.4348, 0.6204], ["O", 0.6478, 0.9397, 0.8837], ["O", 0.5462, 0.6986, 0.9662], ["O", 0.9529, 0.4497, 0.4603], ["O", 0.5762, 0.084, 0.7096], ["O", 0.8742, 0.3688, 0.991], ["O", 0.0327, 0.3212, 0.7311], ["O", 0.4755, 0.5037, 0.9043], ["O", 0.714, 0.4755, 0.851], ["Sc", 0.3106, 0.4198, 0.8987], ["O", 0.288, 0.1573, 0.8405], ["Sc", 0.2659, 0.1588, 0.6331], ["O", 0.7789, 0.4715, 0.7599], ["Ta", 0.6239, 0.0982, 0.9154], ["Sc", 0.2875, 0.0722, 0.8969], ["O", 0.3777, 0.7522, 0.9088], ["Sc", 0.0621, 0.1463, 0.5648], ["O", 0.4738, 0.5554, 0.7826], ["O", 0.2601, 0.5518, 0.9502], ["Ta", 0.8653, 0.3898, 0.5088], ["Sc", 0.2109, 0.2966, 0.7197], ["O", 0.1112, 0.9089, 0.7699], ["O", 0.268, 0.5636, 0.6491], ["Ta", 0.5932, 0.0164, 0.7614], ["O", 0.0558, 0.961, 0.6885], ["Ta", 0.1857, 0.9947, 0.7236], ["O", 0.8357, 0.8242, 0.5378], ["Sc", 0.1071, 0.5737, 0.694], ["O", 0.5586, 0.2861, 0.6005], ["Ta", 0.782, 0.9545, 0.574], ["O", 0.4886, 0.8037, 0.6385], ["Sc", 0.4905, 0.9634, 0.6759], ["O", 0.2098, 0.4908, 0.7331], ["O", 0.2309, 0.2585, 0.9126], ["O", 0.0816, 0.7373, 0.5369], ["Ta", 0.1025, 0.877, 0.6387], ["O", 0.931, 0.6089, 0.8802], ["O", 0.153, 0.7192, 0.8869], ["O", 0.2224, 0.7833, 0.476], ["O", 0.4612, 0.0886, 0.786], ["O", 0.346, 0.3858, 0.8393], ["O", 0.571, 0.2248, 0.9553], ["Sc", 0.3974, 0.8638, 0.5861], ["O", 0.0256, 0.2253, 0.9557], ["Sc", 0.8358, 0.1432, 0.8291], ["O", 0.1431, 0.7469, 0.6798], ["Ta", 0.7973, 0.6429, 0.7374], ["Sc", 0.3307, 0.7231, 0.6672], ["O", 0.9785, 0.9322, 0.4573], ["O", 0.4603, 0.464, 0.5461], ["O", 0.8003, 0.6505, 0.5992], ["Ta", 0.5212, 0.6584, 0.9094], ["O", 0.3635, 0.7236, 0.5488], ["O", 0.3223, 0.9181, 0.7004], ["Ta", 0.4035, 0.2447, 0.8083], ["O", 0.878, 0.8649, 0.9857], ["O", 0.0378, 0.178, 0.8633], ["O", 0.2512, 0.6056, 0.8313], ["O", 0.6283, 0.6141, 0.4324], ["Sc", 0.0902, 0.8878, 0.5005], ["O", 0.4225, 0.0572, 0.6255], ["Sc", 0.6288, 0.4666, 0.7985], ["O", 0.9035, 0.3763, 0.901], ["Ta", 0.9152, 0.6923, 0.563], ["O", 0.8823, 0.2881, 0.8003], ["O", 0.5826, 0.5565, 0.6161], ["O", 0.9565, 0.5696, 0.7313], ["O", 0.986, 0.8002, 0.6079], ["O", 0.5612, 0.3047, 0.8096], ["O", 0.0517, 0.4653, 0.6462], ["Sc", 0.5065, 0.1299, 0.5721], ["O", 0.7054, 0.0193, 0.9577], ["Sc", 0.6582, 0.7067, 0.6351], ["O", 0.3425, 0.3188, 0.7622], ["O", 0.035, 0.719, 0.8134], ["Sc", 0.305, 0.4959, 0.7857], ["O", 0.4928, 0.4259, 0.457], ["O", 0.8685, 0.7997, 0.7476], ["O", 0.1271, 0.4491, 0.8856], ["Sc", 0.3265, 0.0877, 0.5025], ["O", 0.3609, 0.7872, 0.7886], ["O", 0.9627, 0.2823, 0.5334], ["Ta", 0.4947, 0.7288, 0.7629], ["O", 0.6592, 0.0446, 0.5541], ["O", 0.5876, 0.8728, 0.8009], ["O", 0.2724, 0.3294, 0.6592], ["Sc", 0.3132, 0.7776, 0.8485], ["Sc", 0.2208, 0.7396, 0.9417], ["O", 0.4622, 0.0817, 0.9007], ["O", 0.1008, 0.623, 0.433], ["O", 0.728, 0.6569, 0.6884], ["Ta", 0.6636, 0.8145, 0.849], ["Ta", 0.9478, 0.4083, 0.7684], ["O", 0.7271, 0.412, 0.5437], ["O", 0.9099, 0.0566, 0.5804], ["O", 0.4202, 0.0016, 0.4588], ["O", 0.0665, 0.7182, 0.9696], ["O", 0.4139, 0.2207, 0.5306], ["Ta", 0.8023, 0.5135, 0.8957], ["O", 0.7182, 0.8849, 0.6195], ["O", 0.7316, 0.5156, 0.9489], ["O", 0.7341, 0.0707, 0.7852], ["O", 0.1741, 0.2706, 0.5916], ["O", 0.1494, 0.0421, 0.5234], ["Ta", 0.0587, 0.2912, 0.9026], ["Ta", 0.2336, 0.6426, 0.5287], ["O", 0.4039, 0.9925, 0.5473], ["O", 0.8225, 0.8162, 0.8299], ["O", 0.2796, 0.2497, 0.4673], ["O", 0.2515, 0.8237, 0.6176], ["Ta", 0.5892, 0.4334, 0.578], ["Sc", 0.3779, 0.3793, 0.4989], ["O", 0.1897, 0.1244, 0.763], ["O", 0.9603, 0.0088, 0.8178], ["O", 0.1363, 0.0331, 0.6141]]}, "definitions": "The barrier for holes is the channel's valence edge less the insulator's, and that for electrons is the insulator's conduction edge less the channel's. By our own rule, the glass's valence edge passes over one filled level for every 20 anions, which in oxides usually puts it 0.2 to 0.7 eV under the highest, and with nitrogen can put it further. Its conduction edge passes over up to as many empty levels that are spread over fewer than ten atoms.", "run_times": ["r²SCAN and HSE06 on the channel's crystal in our DFT code (8 atoms): 40 s on 16 vCPUs (AMD EPYC).", "melt, quench and vibrations of the glass with PET-MAD, 6 runs (102 atoms): 1,487 to 1,581 s each on 4 vCPUs (AMD EPYC).", "r²SCAN relaxation of the glass in our DFT code, 6 runs (102 atoms): 207 to 460 s each on 16 vCPUs (AMD EPYC).", "levels of the glass in our DFT code, once with HSE06 and twice with dielectric-dependent PBE0, 6 runs (102 atoms): 228 to 411 s each on 16 vCPUs (AMD EPYC).", "melt and quench of the insulator on the channel with PET-MAD, 10 runs (224 atoms): 568 to 1,535 s each on 16 vCPUs (AMD EPYC, Intel Xeon).", "r²SCAN relaxation of the stack in our DFT code, 10 runs (224 atoms): 166 to 635 s each on 16 vCPUs (AMD EPYC, Intel Xeon)."]}